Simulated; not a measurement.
{"formula": "Ba3Si23", "space_group": "Pm-3n", "property": "electric field gradients and quadrupole couplings", "method": {"name": "r²SCAN", "program": "dft", "known_error": "In our tests on 74 crystals, 83 quadrupole couplings of various elements lay typically 10% from the measured ones, and within 25% four times in five, though small ones can be far off."}, "notes": ["The gradients are for atoms at rest. Vzz is the tensor's principal value of largest size. A coupling is the size of eQVzz/h, for the isotope's tabulated quadrupole moment Q (Stone, IAEA, INDC(NDS)-0833, 2021). A site's number counts its element's sites in the structure's order."], "caution": "Some of these results are doubtful; see the notes after them.", "values": {"sites": {"Ba": {"Vzz_1e21_V_per_m2": -0.34, "asymmetry": 0.0, "Vzz_axis": "along ⟨100⟩", "isotope": "137Ba", "quadrupole_coupling_size_MHz": 1.94, "highest_NQR_line_MHz": 0.968}, "Si1": {"Vzz_1e21_V_per_m2": 0.57, "asymmetry": 0.0}, "Si2": {"Vzz_1e21_V_per_m2": -0.43, "asymmetry": 0.0}, "Si3": {"Vzz_1e21_V_per_m2": 1.64, "asymmetry": 0.68}}}, "structure": {"cell": {"a": 10.268}, "sites": [["Ba", "6c", 0.25, 0, 0.5], ["Si", "6d", 0.25, 0.5, 0], ["Si", "16i", 0.1842, 0.1842, 0.1842], ["Si", "24k", 0, 0.1206, 0.304]], "relaxed_in": "r²SCAN", "starting_structure": "a calculated one from the Alexandria database"}, "ground_state": {"method": "r²SCAN", "program": "dft", "energy_above_hull_meV_per_atom": 54, "magnetic_order": "none"}, "notes_on_the_results": {"notes": ["At Ba, a coarser mesh of k-points changes the gradient by 10%.", "Among the atoms of Ba, Vzz lies along 3 different directions.", "At Si1, Si2 and Si3, a coarser mesh of k-points may change the gradient by up to a quarter, or by 0.04 × 10²¹ V/m² where it is small."]}, "run_times": {"this_property": ["r²SCAN single point with electric field gradients, 2 runs (52 atoms): 20 s (54 k-points) and 27 s (5×5×5 k-mesh) on 16 vCPUs (Intel Xeon)."]}}